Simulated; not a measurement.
{"formula": "Fe3O4", "space_group": "Fd-3m", "property": "sound speeds, the Debye temperature, and rough estimates of the thermal conductivity", "method": {"name": "Christoffel's equation for sound, starting from the crystal as relaxed in optB88-vdW", "program": "VASP 6.6.1", "in_general": "The elastic constants, from strained cells in the ground state's own method, give the speeds and the Debye temperature. Cahill's model gives the conductivity of a glass, and Slack's formula a rough one for the crystal, with no scattering calculated and the anharmonicity guessed from Poisson's ratio. In our test on 51 measured crystals, with r²SCAN's elastic constants, Slack's was typically off by a factor of 2.6, either way. The ground state's own program gives the stresses. Our own scripts fit the elastic constants to them, and apply the published formulas.", "caveats": ["The ground state's runs didn't search the filling of the open d or f shell, so a state of lower energy, perhaps with a gap, may have been missed."]}, "structure": {"origin_choice": 2, "cell": {"a": 8.358}, "sites": [["Fe", "8a", 0.125, 0.125, 0.125], ["Fe", "16d", 0.5, 0.5, 0.5], ["O", "32e", 0.2546, 0.2546, 0.2546]], "relaxed_in": "optB88-vdW", "starting_structure": "a measured one from the Crystallography Open Database"}, "values": {"longitudinal_sound_speed_of_a_polycrystal_in_km/s": null, "shear_sound_speed_of_a_polycrystal_in_km/s": null, "Debye_mean_of_the_sound_speeds_in_km/s": null, "highest_sound_speed_in_any_direction_in_km/s": null, "lowest_sound_speed_in_any_direction_in_km/s": null, "acoustic_impedance_of_a_polycrystal_in_MRayl": null, "Debye_temperature_from_the_elastic_constants_in_K": null, "least_lattice_thermal_conductivity_at_300_K_by_Cahill's_model_in_W/(m_K)": null, "lattice_thermal_conductivity_at_300_K_by_Slack's_formula_in_W/(m_K)": null}, "notes_on_the_results": {"notes": ["Sound, from the elastic constants by VASP's optB88-vdW: not settled, since a strained cell's calculation failed."]}, "run_times": {"this_calculation": ["The learned potential PET-OMat, finite-difference Hessian to precondition DFT's relaxation, 2 runs (14 atoms): 11 to 12 s each on 4 vCPUs (AMD EPYC).", "VASP, optB88-vdW relaxation in a fixed cell for the elastic constants (14 atoms, 10×10×10 k-mesh, spin-polarised, 7 steps): 88 min on 16 vCPUs (AMD EPYC).", "VASP, optB88-vdW relaxation in a fixed cell for the elastic constants, unfinished (14 atoms, 10×10×10 k-mesh, spin-polarised): 6.0 h on 16 vCPUs (AMD EPYC).", "Together these used 119 vCPU-hours."]}}